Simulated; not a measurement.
{"formula": "Li2U3V2O15", "space_group": "I4_1/amd", "property": "relaxed structure and formation energy", "method": {"name": "r²SCAN", "program": "dft", "known_error": "On compounds of Pa to Cm in our tests, with or without rVV10, it missed over 50 measured formation enthalpies by 0.07 to 0.08 eV per atom and 147 volumes by 2.2% on average."}, "notes": ["A learned potential took the relaxation's first steps, and DFT finished it. No distortion of lower symmetry was looked for, except any that an order of spins or orbitals brings, so the crystal may be unstable against one.", "The values with spin–orbit coupling rest on a further run, with no atom moved. All the others leave it out. With Pa to Cm we haven't tested the coupling's effect on the formation energy against measurement, and it can differ much between functionals and between programs.", "The hull is built from a list of measured and predicted phases of these elements, in the same method. Most of those were relaxed by a learned potential and then loosely by DFT, which in a few left the potential's cell as it was.", "In our tests the cohesive energies of 22 transition metals missed by 0.4 eV per atom on average, and a compound carries its elements' errors in proportion.", "In our tests the cohesive energies of Th to Cm missed by up to 1 eV per atom.", "A label such as U1 counts that element's sites, in the structure's order.", "The formation energy is relative to bcc Li, α-U, bcc V and O₂ molecules.", "Our list of phases has no other structure of this formula, so none was compared.", "Uranium has no stable isotope, so this crystal is radioactive.", "Where empty 5f levels set the gap, that in r²SCAN can be far narrower than a hybrid functional's, and we haven't tested it against measurement.", "With spin–orbit coupling a gap in r²SCAN is usually too narrow, so it needn't be nearer the real one than the gap without."], "caution": "Some of these results are doubtful; see the notes after them.", "values": {"formation_energy_eV_per_atom": -2.941, "energy_above_hull_meV_per_atom": 0, "cohesive_energy_eV_per_atom": 6.19, "band_gap_eV": 2.71, "gap_is_direct": false, "least_direct_gap_eV": 2.72, "density_g_per_cm3": 5.32, "volume_Å3_per_atom": 15.19, "magnetic_order": "none", "formation_energy_with_spin_orbit_eV_per_atom": -2.96, "band_gap_with_spin_orbit_eV": 2.31, "least_direct_gap_with_spin_orbit_eV": 2.36, "dimensions_of_bonding": 3, "is_polar": false, "nearest_neighbours_Å": {"V–O": 1.7, "U–O": 1.8, "Li–O": 1.88}, "neighbours": {"Li": "5 O (2 at 1.88, 1 at 2.03 and 2 at 2.57 Å)", "U1": "6 O (2 at 1.81 and 4 at 2.28 Å, the nearest two 180° apart) [UO₆ octahedron, uneven bonds, angles 86 to 94°]", "U2": "7 O (2 at 1.80, 1 at 2.11 and 4 at 2.39 to 2.52 Å, the nearest two 177° apart) [distorted UO₇ pentagonal bipyramid]", "V": "4 O (2 at 1.70 and 2 at 1.71 Å) [VO₄ tetrahedron, angles 99 to 112°]", "O1": "2 U at 2.11 Å (180° apart)", "O2 and O3": "1 U at 1.80 to 1.81 Å and 1 Li at 1.88 to 2.03 Å", "O4": "1 V at 1.70 Å, 1 U at 2.28 Å and 1 Li at 2.57 Å", "O5": "1 V at 1.71 Å and 2 U at 2.39 and 2.52 Å"}, "shortest_distances_of_other_pairs_Å": {"Li–V": 3.11, "U–V": 3.27, "Li–U": 3.69, "Li–Li": 3.98}, "lowest_mixture_of_other_formulas": [{"formula": "LiUVO6", "space_group": "P-1", "share_of_atoms": 0.818, "formation_energy_eV_per_atom": -2.866, "structure_is_by_analogy": true}, {"formula": "UO3", "space_group": "I4/mmm", "share_of_atoms": 0.182, "formation_energy_eV_per_atom": -3.24, "structure_is_from": "our own calculations"}], "energy_above_that_mixture_meV_per_atom": -7}, "structure": {"origin_choice": 2, "cell": {"a": 7.36, "c": 24.672}, "sites": [["Li", "8e", 0, 0.25, 0.0307], ["U", "4a", 0, 0.75, 0.125], ["U", "8e", 0, 0.25, 0.2895], ["V", "8e", 0, 0.25, 0.1568], ["O", "4b", 0, 0.25, 0.375], ["O", "8e", 0, 0.25, 0.8017], ["O", "16h", 0, 0.0049, 0.2875], ["O", "16h", 0, 0.059, 0.1178], ["O", "16h", 0, 0.0737, 0.548]], "relaxed_in": "r²SCAN", "before_relaxation": {"source": "a calculated one from the Materials Project", "space_group": "I4_1/amd", "origin_choice": 2, "cell": {"a": 7.449, "c": 24.978}, "sites": [["Li", "8e", 0, 0.25, 0.0306], ["U", "4a", 0, 0.75, 0.125], ["U", "8e", 0, 0.25, 0.29], ["V", "8e", 0, 0.25, 0.1573], ["O", "4b", 0, 0.25, 0.375], ["O", "8e", 0, 0.25, 0.8014], ["O", "16h", 0, 0.0043, 0.2881], ["O", "16h", 0, 0.0563, 0.1184], ["O", "16h", 0, 0.0724, 0.5473]]}}, "notes_on_the_results": {"notes": ["Through its 5 O, Li shares an edge with 1 V, and corners with 5 U. Through its 6 O, U1 shares corners with 6 Li and 4 V. Through its 7 O, U2 shares edges with 2 U and 1 V, and corners with 2 Li, 1 U and 2 V. Through its 4 O, V shares edges with 1 Li and 1 U, and corners with 4 U.", "The relaxed crystal is itself among the listed phases, one from the Materials Project, and the Materials Project or the COD lists a sample in its space group.", "No moments survive from a start with parallel spins.", "The band gap is indirect, from a point near k = (0.42, 0.42, 0.7) to Γ. The least direct gap lies at a point near k = (0.42, 0.42, 0.7). Here k is in the reciprocal axes of the conventional cell.", "Its band edges weren't searched for again with spin–orbit coupling, so its gap with that may be too wide."]}, "run_times": {"relaxation_and_ground_state": ["The learned potential PET-OMat, first guess at the structure, which DFT may not use (44 atoms): 14 s on 4 vCPUs (AMD EPYC).", "r²SCAN single point (44 atoms, 3×3×3 k-mesh, spin-polarised): 26 s on 16 vCPUs (AMD EPYC).", "r²SCAN single point, 2 runs (44 atoms): 20 s (9 k-points) and 2.3 min (75 k-points) on 4 vCPUs.", "r²SCAN relaxation (44 atoms, 3×3×3 k-mesh, 9 steps): 13 s on one H100 GPU.", "r²SCAN single point with band energies, 2 runs (44 atoms, 3×3×3 k-mesh): 4 s (bands at 24 k-points) and 5 s (bands at 30 k-points) on one H100 GPU.", "r²SCAN single point with band energies (44 atoms, 3×3×3 k-mesh, bands at 13 k-points): 83 s on 4 vCPUs (Intel Xeon Platinum 8488C).", "r²SCAN+SOC single point with band energies (44 atoms, 9 k-points, bands at 9 k-points): 3.1 min on 16 vCPUs (AMD EPYC).", "Together these used 73 vCPU-minutes and 23 s of an H100."]}}